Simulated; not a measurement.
{"formula": "Y3MgC3", "space_group": "Pmma", "property": "one free layer's structure and bands, and the energy to peel it off the crystal", "method": {"name": "r²SCAN+rVV10", "program": "dft", "known_error": "Layers with moments or a Hubbard U are all but untested against measurement, and in our tests of r²SCAN+rVV10 on others its exfoliation energies lay within the wide scatter of measurements for three crystals and 35% under the one measurement for a fourth, and of gapless layers only graphene has been compared, whose work function it put 0.3 eV too low."}, "notes": ["The layer's values leave out spin–orbit coupling.", "r²SCAN can give a metal moments that the real one lacks, so the layer's may be false, and so may the bands that it has with them.", "The layer was relaxed with about 14 Å of vacuum between its images, keeping its symmetry, and wasn't tested for distortions or unstable vibrations. Its cell is converged to about 0.3% by its stress, with any steps made between relaxations in fixed cells.", "The space group and the ground state are the bulk crystal's, as are the sizes of the errors in the later notes, though their warnings about the method hold for the layer too."], "caution": "Some of these results are doubtful; see the notes after them.", "values": {"exfoliation_energy_meV_per_Å2": 165.7, "exfoliation_energy_meV_per_atom": 297, "layer_band_gap_eV": 0.0, "layer_states_at_fermi_level_per_eV_per_atom": 0.4, "layer_work_function_eV": 4.04, "layer_magnetic_order": "ferromagnetic", "layer_net_moment_μB_per_formula_unit": 1.12, "layer_thickness_between_outermost_nuclei_Å": 10.52, "layer_strain_when_freed_percent": {"least": -0.8, "greatest": -0.6}, "layer_spacing_in_the_crystal_Å": 10.64, "shortest_contact_between_layers_Å": 3.53}, "structure": {"free_layer": {"layer_group_in_its_standard_setting": "pmma", "cell": {"a": 3.534, "b": 6.998, "gamma": 90.0}, "columns": ["element", "x", "y", "height_Å"], "atoms": [["Y", 0.5, 0.0144, -2.963], ["Y", 0.5, 0.4856, -2.963], ["Y", 0.0, 0.25, -0.353], ["Y", 0.0, 0.75, 0.353], ["Y", 0.5, 0.5144, 2.963], ["Y", 0.5, 0.9856, 2.963], ["Mg", 0.0, 0.25, -5.259], ["Mg", 0.0, 0.75, 5.259], ["C", 0.0, 0.25, -3.031], ["C", 0.5, 0.506, -0.662], ["C", 0.5, 0.994, -0.662], ["C", 0.5, 0.0059, 0.662], ["C", 0.5, 0.494, 0.662], ["C", 0.0, 0.75, 3.031]], "relaxed_in": "r²SCAN+rVV10"}, "bulk_crystal": {"cell": {"a": 7.051, "b": 3.556, "c": 10.636}, "sites": [["Y", "2e", 0.25, 0, 0.0376], ["Y", "4j", 0.0129, 0.5, 0.2809], ["Mg", "2e", 0.25, 0, 0.4894], ["C", "2e", 0.25, 0, 0.2786], ["C", "4j", 0.0079, 0.5, 0.9383]], "relaxed_in": "r²SCAN+rVV10", "starting_structure": "a guess, made by putting other elements into another crystal's structure, and relaxing or resizing it with learned potentials"}}, "ground_state": {"method": "r²SCAN+rVV10", "program": "dft", "energy_above_hull_meV_per_atom": 0, "magnetic_order": "none"}, "notes_on_the_results": {"notes": ["Unlike the crystal, the free layer has moments, from a start with parallel spins, which alone was tried.", "The shortest contact between the crystal's layers is Mg–Mg, which may be partly a chemical bond, unlike those in the van der Waals crystals of our tests."]}, "run_times": {"this_property": ["r²SCAN+rVV10 single point, 10 runs (14 atoms): from 14 s (128 k-points, cell with vacuum) to 57 s (128 k-points, spin-polarised, cell with vacuum) on 16 vCPUs (AMD EPYC), summing to 4.7 min.", "r²SCAN+rVV10 relaxation in a fixed cell, 4 runs (14 atoms, 128 k-points, spin-polarised, cell with vacuum): from 41 s to 57 s (both of those: 5 steps) on 16 vCPUs (AMD EPYC), summing to 3.3 min.", "r²SCAN+rVV10 single point with band energies (14 atoms, 128 k-points, bands at 94 k-points, spin-polarised, cell with vacuum): 44 s on 16 vCPUs (AMD EPYC).", "Together these used 2.3 vCPU-hours."]}}